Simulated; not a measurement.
{"formula": "Nb5W", "space_group": "Cmmm", "property": "optical response and colour of a metal", "method": {"name": "r²SCAN", "program": "dft", "known_error": "In our tests on 21 metals, its reflectance near 633 nm missed the measured one by 4 percentage points in the median, but by 19 to 28 in copper, TiN and AuAl₂, and in an earlier test by 38 in VN."}, "notes": ["The spectrum is that of independent particles, without local fields or spin–orbit coupling. The free electrons' damping isn't calculated, but taken as 0.1 eV. The transitions between bands are smeared by 0.1 eV, and their lifetimes, which would smooth peaks and dips, are left out.", "A reflectance is a flat surface's at normal incidence, and the colour is that of its mirror reflection in daylight. They and ε are means over polarisations. The film is free-standing and has that mean ε, and the sunlight is AM1.5G. The sphere is far smaller than the wavelength, and a value for a range is a mean over photon energy.", "The lowest plasmon is taken as the first energy at which ε₁ rises through zero with an ε₂ under 2, or under 5 if that zero is sharp. The strongest peak of energy loss can lie far higher. Over 8 eV ε₁ often grazes zero, so the plasmon can be many eV wide, and another zero could have counted. Its energy hasn't been tested against measurement."], "values": {"unscreened_plasma_energy_of_free_electrons_eV": 7.69, "least_unscreened_plasma_energy_over_polarisations_eV": 7.26, "polarisation_of_plasmon_and_onset": "along c", "lowest_plasmon_eV": 11.43, "interband_onset_eV": null, "reflectance_percent": {"450 nm": 57, "550 nm": 56, "633 nm": 57, "650 nm": 57}, "permittivity_at_633_nm": {"ε1": -2.2, "ε2": 22}, "interband_ε2": {"0.5 eV": 55, "0.75 eV": 18, "1 eV": 13, "1.25 eV": 14, "1.5 eV": 16, "2 eV": 21, "3 eV": 20, "5 eV": 25}, "plasmonic_quality_−ε1/ε2_at_633_nm": 0.1, "colour_CIELAB": {"L*": 80, "a*": 1, "b*": -1, "C*": 2}, "sunlight_absorbed_by_an_opaque_piece_percent": 31, "daylight_through_a_10_nm_film_percent": 20, "width_of_hyperbolic_range_eV": 0.0, "absorption_of_a_small_sphere_in_water_um2_per_um3": {"400 to 700 nm": 12, "700 to 1350 nm": 4.6}, "mean_interband_ε2_from_800_to_2500_nm": 19}, "structure": {"cell": {"a": 4.621, "b": 13.951, "c": 3.269}, "sites": [["Nb", "2a", 0, 0, 0], ["Nb", "4i", 0, 0.3374, 0], ["Nb", "4j", 0, 0.1664, 0.5], ["W", "2c", 0.5, 0, 0.5]], "relaxed_in": "r²SCAN", "starting_structure": "a calculated one from the Alexandria database"}, "ground_state": {"method": "r²SCAN", "program": "dft", "energy_above_hull_meV_per_atom": 13, "magnetic_order": "none"}, "notes_on_the_results": {"notes": ["The free electrons' plasma energy is 7.69 eV (7.4 along a, 7.3 along b and 8.3 along c). The plasmon is given for light polarised along c, where the crystal conducts best. That polarisation's ε₁ first rises through zero at 2.54 eV, but with an ε₂ of 21 that is too damped to count as a plasmon. The lowest zero that is sharp, or has little loss, is the plasmon at 11.43 eV.", "Up to 8 eV, the mean ε₂ of the transitions between bands has local peaks of 22 at 2.7 eV and 25 at 4.9 eV. For light polarised along c, the ε₂ of the transitions between bands is already over 1 at 0.3 eV, the lowest energy that is looked at, so no onset is given. A clear window, in which it stays under 1 just above the plasmon, is looked for only where the plasmon lies under 5 eV.", "Between 0.5 and 5 eV, a small sphere of it in water absorbs with its most prominent peak at 3.88 eV, where its cross-section for each volume is 26 μm² per μm³ and ε is 0.92 + 15i for the polarisation that absorbs most. The sphere's plasmon needs ε₁ near −3.5 and a small ε₂."]}, "run_times": {"this_property": ["r²SCAN single point with independent-particle optics (6 atoms, 560 k-points, 140-point k-mesh for the optics, 104 bands, k·p interpolation between the k-points): 73 s on 4 vCPUs (AMD EPYC)."]}}